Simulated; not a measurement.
{"formula": "BaGa2Ge2O8", "space_group": "P2_1/c", "property": "point defect", "of": {"defect": "La on Ba's site"}, "method": {"name": "HSE06 supercell at one k-point, with the atoms held where r²SCAN left them after a search in PBEsol, and corrected for its size", "program": "VASP 6.6.1, with our DFT code for the band gap and the permittivities, and pydefect 0.10.1 for the correction", "known_error": "Twenty donors' levels were 0.13 eV from measured ones on average, but the eight deeper than 0.1 eV were 0.3 off and the worst 1.2."}, "notes": ["Charges from +1 to −1 were calculated, in a supercell of 104 atoms whose images lie 12.8 Å apart. There, at one mean-value k-point, away from Γ, VASP relaxed ten defect structures with PBEsol, and then, with r²SCAN, the best at each charge that the defect held. A relaxation stops, often at its first step in the second functional, once it is predicted to gain under 4 meV more in the first or 8 meV in the second, and that gain is counted. One that runs out of steps may have up to 50 meV left. The size correction (after Kumagai and Oba) uses a static permittivity of 7.1 to 7.3 by axis.", "Only the nearest neighbours are listed, so longer bonds may be left out.", "The remaining notes are on the crystal's structure and ground state.", "The gap in r²SCAN is typically 20 to 30% too narrow, by our tests."], "caution": "Some of these results are doubtful; see the notes after them.", "structure": {"cell": {"a": 8.794, "b": 9.954, "c": 9.372, "beta": 90.32}, "sites": [["Ba", "4e", 0.2499, 0.0879, 0.1087], ["Ga", "4e", 0.0712, 0.6919, 0.0615], ["Ga", "4e", 0.4328, 0.0798, 0.7288], ["Ge", "4e", 0.0628, 0.0835, 0.7355], ["Ge", "4e", 0.4386, 0.6961, 0.065], ["O", "4e", 0.006, 0.0771, 0.3027], ["O", "4e", 0.0587, 0.6336, 0.6257], ["O", "4e", 0.0629, 0.1916, 0.5898], ["O", "4e", 0.2447, 0.0879, 0.8137], ["O", "4e", 0.2609, 0.6433, 0.0065], ["O", "4e", 0.4297, 0.1906, 0.5746], ["O", "4e", 0.4411, 0.6363, 0.624], ["O", "4e", 0.4928, 0.0896, 0.2992]], "relaxed_in": "r²SCAN", "starting_structure": "a measured one from the Crystallography Open Database"}, "values": {"host_band_gap_eV": 5.32, "stable_charges": [1, 0], "further_charges_may_be_stable": true, "transition_levels": [{"charges": "+1/0", "above_valence_band_eV": null, "below_conduction_band_eV": null}]}, "ground_state": {"method": "r²SCAN", "program": "our DFT code", "energy_above_hull_meV_per_atom": 0, "magnetic_order": "none"}, "notes_on_the_results": {"notes": ["VASP then ran HSE06 on two of the defect's structures and on the perfect cell, with the atoms held. Those are the states that were stable in r²SCAN or might become so, with any other spin that lay lowest in PBEsol but that neither of the two could hold, and the hybrid hasn't tested any other charge. The valence-band top is the perfect cell's highest level, moved by r²SCAN's step from its k-point to the true top, and the gap of 5.3 eV is HSE06's by our DFT code.", "As the Fermi level rises through the gap, the defect's charge goes from +1 to 0. (+1/0) isn't settled: at a charge of 0, the study in r²SCAN, with self-interaction taken out, traps its electron, and the hybrid binds it less than that study does, and by under 0.6 eV if at all, on a structure from that study. It isn't known whether the defect can turn negative.", "Counting from the valence-band top, the study from r²SCAN's energies, in the same gap, has (+1/0) at 4.60 eV. That study's energy at a charge of 0 isn't plain r²SCAN's, whose self-interaction tends to spread a carrier. The trapped electron's energy is taken from its orbital, as calculated in the same structure without that carrier. Not all of that study's levels are settled.", "At a charge of +1, it has 7 O at 2.55 to 2.65 Å, where Ba had 7 O at 2.73 to 2.82 Å.", "With self-interaction taken out, the study in r²SCAN traps an electron 0.72 eV from the conduction-band bottom, at a charge of 0. Methods can differ by half an eV or more on such a carrier, even on one structure.", "Where La has a partly filled d or f shell, its levels are less sure, since its structures and spins come from semilocal functionals, and a hybrid too can misplace such a shell. At a charge of −1 the extra electrons spread widely from each of the search's usual starting structures that settled in PBEsol, whose conduction band lies too low. So four distorted starting structures were relaxed again at a k-point where that band lies 0.49 eV higher. None gave a settled structure with those electrons localised in the gap. A DX centre isn't ruled out.", "These further numbers aren't settled. A state at a charge of 0 isn't counted, since a carrier is bound less than in r²SCAN with its self-interaction taken out. If it is counted, then by HSE06's own states, at +1 and 0, (+1/0) lies 0.07 eV inside the conduction band.", "No starting structure put a second electron into the first one's distortion, so a state with two may lie lower than any here, which would deepen its level or add one.", "HSE06 often makes so wide a gap too narrow, by a few tenths of an eV or, in the widest, by over 2 eV, so levels may lie further from one edge or both than is given, and one just inside the true gap may be missed.", "The remaining notes are on the crystal's structure and ground state.", "An estimate puts this formula's other structure higher. It rests on a stored DFT result in our DFT code's r²SCAN+rVV10, shifted by a fit to the scale of our DFT code's r²SCAN. Only the shift depends on a structure that a learned potential relaxed."]}, "run_times": {"this_property": ["Our DFT code, r²SCAN single point (52 atoms, 16 k-points): 18 s on 16 vCPUs (AMD EPYC).", "Our DFT code, HSE06 single point with band energies (52 atoms, 8 k-points, bands at 1 k-point): 3.6 min on 32 vCPUs (AMD EPYC).", "Our DFT code, r²SCAN single point with band energies (52 atoms, 24 k-points, bands at 4 k-points): 23 s on 16 vCPUs (AMD EPYC).", "Our DFT code, r²SCAN DFPT Γ-point phonons, permittivity and Born charges with their ground state (52 atoms, 16 k-points, further k-points of its own for the field's response): 4.8 min on 16 vCPUs (AMD EPYC).", "pydefect, finite-size charge corrections, 18 runs: 2 to 3 s each on 4 vCPUs, summing to 46 s.", "Its runs, timed or not, include those on the perfect crystal, and the semilocal search for the defect's structures."]}}